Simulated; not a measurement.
{"formula": "BaNdCuO2(BO3)", "space_group": "P4bm", "property": "relaxed structure and formation energy", "method": {"name": "r²SCAN", "program": "our DFT code", "known_error": "On compounds of trivalent lanthanides with 4f in the core in our tests, it missed measured volumes by 1.5% and five formation enthalpies by 0.1 eV per atom on average. Its competing phases and elements may have used any of our builds. Put on one zero, their energies agreed within 0.13 meV per atom in nine of ten, but about one magnetic run in fifty ended in another state."}, "notes": ["A learned potential took the relaxation's first steps, and DFT finished it. No distortion of lower symmetry was looked for, except any that an order of spins or orbitals brings, so the crystal may be unstable against one.", "The hull is built from a list of measured and predicted phases of these elements, in the same method. Most of those were relaxed by a learned potential and then loosely by DFT, which in a few left the potential's cell as it was.", "A label such as O1 counts that element's sites, in the structure's order.", "Our list of phases has no other structure of this formula, so none was compared.", "Nd is calculated as trivalent, with its 4f electrons held in the core, so their moment and levels are left out. Its PAW file is pslibrary's, regenerated with an added f projector that was set by agreement with VASP.", "Holding 4f in the core leaves false steps in formation energy from one lanthanide to the next. In our tests against measurement, and relative to La₂O₃, the sesquioxides in plain r²SCAN are bound too weakly by 0.4 eV for each Pr, 0.25 for Nd and 0.1 for Sm, and too strongly by up to 0.1 for Tb to Er and 0.2 for Tm. Gd's and Lu's, with 4f in the valence, are 0.15 and 0.2 too weak on that scale. The steps are smaller in alloys. The energy above the hull mostly cancels these steps. A frozen 4f shell overstates the lanthanides' contraction. In our r²SCAN tests against measured cells, insulators' volumes were typically 2% too large with Pr or Nd and 1 to 2% too small with Dy to Tm, against 0.5% too large with Y, La or Lu.", "r²SCAN can choose the wrong magnetic order, or give one to a crystal that really has none."], "caution": "Some of these results are doubtful; see the notes after them.", "values": {"formation_energy_eV_per_atom": -2.714, "energy_above_hull_meV_per_atom": 0, "band_gap_eV": 0.55, "gap_is_direct": false, "least_direct_gap_eV": 1.33, "density_g_per_cm3": 6.34, "volume_Å3_per_atom": 12.7, "magnetic_order_without_4f_moments": "antiferromagnetic", "kind_of_order_is_decided_in_this_method": true, "net_moment_without_4f_moments_μB_per_formula_unit": 0.0, "dimensions_of_bonding": 3, "is_polar": true, "nearest_neighbours_Å": {"B–O": 1.38, "Cu–O": 1.94, "Nd–O": 2.48, "Ba–O": 2.79}, "neighbours": {"Ba": "12 O (4 at 2.79, 4 at 2.91 and 4 at 3.23 Å) [distorted BaO₁₂ cuboctahedron]", "Nd": "8 O (4 at 2.48 and 4 at 2.49 Å)", "Cu": "5 O (2 at 1.94, 2 at 1.97 and 1 at 2.45 Å) [CuO₅ square pyramid]", "B": "3 O at 1.38 Å", "O1": "1 B at 1.38 Å, 1 Cu at 2.45 Å (B–O–Cu 180°) and 4 Ba at 2.79 Å", "O2": "1 B at 1.38 Å, 2 Nd at 2.48 Å and 2 Ba at 3.23 Å", "O3": "2 Cu at 1.94 and 1.97 Å (173° apart), 2 Nd at 2.49 Å and 2 Ba at 2.91 Å"}, "shortest_distances_of_other_pairs_Å": {"Nd–Cu": 3.23, "Ba–B": 3.3, "Ba–Cu": 3.43, "Ba–Nd": 3.7, "Ba–Ba": 3.9, "Nd–Nd": 3.9, "Cu–Cu": 3.9}, "lowest_mixture_of_other_formulas": [{"formula": "Ba3(BO3)2", "space_group": "C2/c", "share_of_atoms": 0.407, "formation_energy_eV_per_atom": -3.026, "structure_is_from": "our own calculations"}, {"formula": "Nd2CuO4", "space_group": "I4/mmm", "share_of_atoms": 0.259, "formation_energy_eV_per_atom": -2.826, "structure_is_from": "the Materials Project"}, {"formula": "NdBO3", "space_group": "Pnma", "share_of_atoms": 0.185, "formation_energy_eV_per_atom": -3.294, "structure_is_from": "the Materials Project"}, {"formula": "CuO", "space_group": "C2/c", "share_of_atoms": 0.148, "formation_energy_eV_per_atom": -0.771, "structure_is_from": "the Materials Project"}], "energy_above_that_mixture_meV_per_atom": -24}, "structure": {"cell": {"a": 5.519, "c": 7.502}, "sites": [["Ba", "2a", 0, 0, 0], ["Nd", "2a", 0, 0, 0.4936], ["Cu", "2b", 0.5, 0, 0.2706], ["B", "2b", 0.5, 0, 0.7592], ["O", "2b", 0.5, 0, 0.9438], ["O", "4c", 0.1553, 0.6553, 0.6711], ["O", "4c", 0.2524, 0.7524, 0.287]], "relaxed_in": "r²SCAN", "before_relaxation": {"source": "a calculated one from the Materials Project", "space_group": "P4bm", "cell": {"a": 5.555, "c": 7.658}, "sites": [["Ba", "2a", 0, 0, 0], ["Nd", "2a", 0, 0, 0.4923], ["Cu", "2b", 0.5, 0, 0.2716], ["B", "2b", 0.5, 0, 0.7515], ["O", "2b", 0.5, 0, 0.9337], ["O", "4c", 0.1552, 0.6552, 0.6637], ["O", "4c", 0.2524, 0.7524, 0.2866]]}}, "notes_on_the_results": {"notes": ["Through its 12 O, Ba shares faces with 4 Ba, 2 Nd and 4 Cu, edges with 4 B, and corners with 4 Ba and 8 Nd. Through its 8 O, Nd shares faces with 2 Ba, edges with 4 Nd and 4 Cu, and corners with 8 Ba and 4 B. Through its 5 O, Cu shares faces with 4 Ba, edges with 4 Nd, and corners with 4 Cu (Cu–O–Cu 173°) and 1 B. Through its 3 O, B shares edges with 4 Ba, and corners with 4 Nd and 1 Cu.", "The formation energy is relative to bcc Ba, double hcp Nd, fcc Cu, α-rhombohedral B and O₂ molecules.", "The relaxed crystal is itself among the listed phases, one from the Materials Project, and the Materials Project or the COD lists a sample in its space group.", "The band gap is indirect, from X to M. The least direct gap lies at A.", "Without a U, the gap in r²SCAN of a compound with moments on an open d shell can be several times too narrow."]}, "run_times": {"relaxation_and_ground_state": ["The learned potential PET-OMat, first guess at the structure, which DFT may not use (18 atoms): 7 s on 4 vCPUs (AMD EPYC).", "Our DFT code, r²SCAN single point, 13 runs (18 atoms): from 15 s (108 k-points, light settings) to 49 s (150 k-points, spin-polarised, light settings) on 4 vCPUs (AMD EPYC), summing to 6.4 min.", "Our DFT code, r²SCAN single point, 10 runs (spin-polarised): from 24 s (18 atoms, 392 k-points) to 55 s (36 atoms, 90 k-points, light settings) on 16 vCPUs (AMD EPYC), summing to 5.9 min.", "Our DFT code, r²SCAN relaxation, 6 runs (18 atoms, spin-polarised): from 22 s (245 k-points, 6 steps) to 42 s (245 k-points, 7 steps) on 16 vCPUs (AMD EPYC), summing to 3.3 min.", "Our DFT code, r²SCAN single point (36 atoms, 75 k-points, spin-polarised, light settings): 2.9 min on 16 vCPUs (AMD EPYC).", "Our DFT code, r²SCAN single point with band energies, 2 runs (18 atoms, 245 k-points, spin-polarised): 31 s (bands at 36 k-points) and 42 s (bands at 121 k-points) on 16 vCPUs (AMD EPYC).", "Together these used 4.0 vCPU-hours."]}}